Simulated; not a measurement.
{"formula": "LaCm(PO4)2", "space_group": "I-4m2", "property": "refractive index and optical absorption", "method": {"name": "r²SCAN by independent particles, moved to HSE06's gap, without excitons, local fields, phonons or spin–orbit coupling", "program": "our DFT code", "known_error": "We have no test on magnets, and in our tests on 54 other crystals with direct gaps over 1.2 eV, it missed the refractive index measured below the gap by 3% on average."}, "notes": ["Spin–orbit coupling, which is left out, narrows the band gap by an estimated 0.79 eV, and may move the onsets by as much.", "The onsets share the error of HSE06's gap. We have no test on such magnets, and in our tests on four magnetic dioxides of actinides HSE06 missed the measured gap by 0.3 eV on average.", "The remaining notes are on the crystal's structure and ground state.", "Nearly all the compounds of Cm from which the hull is built are copies of like elements' compounds, so a missing competing phase is likelier than usual.", "The gap in r²SCAN is typically 20 to 30% too narrow, by our tests.", "With spin–orbit coupling a gap in r²SCAN is usually too narrow, so it needn't be nearer the real one than the gap without.", "r²SCAN can choose the wrong magnetic order, or give one to a crystal that really has none."], "caution": "The crystal's structure or ground state is in some doubt; see the notes after the results.", "structure": {"cell": {"a": 7.155, "c": 6.266}, "sites": [["La", "2a", 0, 0, 0], ["Cm", "2c", 0, 0.5, 0.25], ["P", "2b", 0, 0, 0.5], ["P", "2d", 0, 0.5, 0.75], ["O", "8i", 0.1718, 0, 0.6496], ["O", "8i", 0.3312, 0, 0.0968]], "relaxed_in": "r²SCAN", "starting_structure": "a guess, made by putting other elements into another crystal's structure, with its cell estimated from like compounds, by learned potentials and a fit to DFT's volumes"}, "values": {"refractive_index_at_long_wavelengths": 1.74, "electronic_permittivity": 3.03, "refractive_index_at_589_nm": 1.76, "refractive_index_at_589_nm_by_polarisation": {"across c": 1.73, "along c": 1.8}, "birefringence_at_long_wavelengths": 0.068, "birefringence_at_589_nm": 0.071, "abbe_number": 71, "onset_of_direct_absorption_at_1_per_μm_eV": 7.08, "onset_above_band_gap_eV": 0.18, "onset_of_direct_absorption_at_10_per_μm_eV": 7.26, "direct_absorption_at_589_nm_per_μm": 0, "efficiency_of_an_ideal_solar_cell_0.5_μm_thick_by_direct_absorption_percent": 0.0}, "ground_state": {"method": "r²SCAN", "program": "our DFT code", "energy_above_hull_meV_per_atom": 31, "magnetic_order": "ferromagnetic", "kind_of_order_is_decided_in_this_method": false}, "repeats": [{"of": "an absorption spectrum", "report": ["Optical spectrum by independent particles, in VASP with r²SCAN, on the structure that r²SCAN relaxed in our DFT code, without excitons, local fields, phonons or spin–orbit coupling. It takes from our DFT code what the highest bands add to ε₁. VASP's own direct gap at our DFT code's k-point is 5.20 eV, against 5.11 in our DFT code. VASP's spectrum is moved to the first run's gaps in HSE06, which weren't repeated here.", "It gives: Kane energy of the transition across the least direct gap, 0.22 eV; photon energy at which absorption reaches 1 per μm, 7.13 eV; height of the onset of absorption above the band gap, 0.23 eV; absorption coefficient at 589 nm, 0.00 per μm; spread of the onset of absorption between polarisations, 0.04 eV; refractive index at 589 nm, 1.76; birefringence at 589 nm, 0.070; electronic permittivity by independent particles, 3.05; Abbe number, 69.5; long-wave birefringence by independent particles, 0.068; limiting solar efficiency of a film 500 nm thick, 0.0%."]}], "notes_on_the_results": {"notes": ["Every transition is moved up by 1.94 eV, which makes the least direct gap 7.05 eV, as in HSE06. The band gap in HSE06 is 6.90 eV, and without a phonon or the flip of a spin nothing is absorbed between the two.", "The transition across r²SCAN's least direct gap, at Γ, is forbidden or nearly so: its Kane energy 2|p|²/m is under 0.01 eV. The first transition at that point whose mean Kane energy is 1 eV or more lies 1.29 eV higher.", "Up to 14 eV, the mean ε₂, smoothed by 0.1 eV, has peaks of 1.2 at 7.7 eV and 3.8 at 11.7 eV.", "In a magnet one shift for all transitions is crude, and those within an ion's own shell, which colour many such crystals, are missing. If p, d or f levels of Cm form a band edge, spin–orbit coupling mixes them, which can brighten a weak or forbidden transition, though not one that parity forbids. r²SCAN misplaces the f levels of La and Cm, so the transitions from or to them are unreliable.", "The remaining notes are on the crystal's structure and ground state.", "The magnetic order is undecided, since the lowest states are too close to rank with confidence.", "The gap depends on the order: in r²SCAN and on the same k-points, another state, with opposed spins and no net moment, has a gap that is 0.07 eV wider."]}, "run_times": {"this_property": ["Our DFT code, HSE06 single point with band energies (12 atoms, 32 k-points, bands at 4 k-points, spin-polarised): 73 s on 16 vCPUs (Intel Xeon).", "Our DFT code, r²SCAN single point with independent-particle optics, 2 runs (12 atoms, 256 k-points, spin-polarised): 2.4 min (1 k-point for the optics, 47 empty bands) and 11 min (60 empty bands, k·p interpolation between the k-points) on 4 vCPUs (Intel Xeon).", "Together these used 75 vCPU-minutes."]}}